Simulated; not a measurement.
{"formula": "YAgAl", "space_group": "C2/m", "property": "orbital make-up of the electronic states", "method": {"name": "r²SCAN, with Löwdin's projections of the states", "program": "our DFT code", "known_error": "In our tests on 61 crystals, our DFT code and VASP agreed within 0.05 eV on a centre and 1 point on a share nine times in ten, but another choice of orbitals often changes a share by 10 to 60% of itself, and typically moves a centre by 0.1 eV, or by 0.3 for an early metal's d and 0.7 for a metal's p."}, "notes": ["Our DFT code projects the states on free atoms' orbitals, made orthogonal by Löwdin's method, and our own script averages over energy, so counts and shares are approximate.", "A shell's centre is the mean energy of the middle 80% of its filled states, over all its element's atoms, and its marks are the means around their 10% and 90% points. Its count includes its share of the bonds, so a formally empty shell has one too.", "Energies are from the Fermi level, and states are counted down to −12 eV, or −17 for Y 4d and Al 3p. A shell may have gaps between its marks, so its centre is a mean and needn't be a level. Weight in a distant band can pull a mark far out, and the centre too.", "Densities of states are of both spins, and are converged to about 5%, except beside narrow peaks and in dips. Those at the Fermi level are averaged over about 0.1 eV, so beside a steep edge they take in its tail.", "The rest of the states lies in shells that aren't named, such as most elements' outer s, or in no orbital, as between the atoms. Most metals' empty p shells aren't projected on, so their neighbours' counts and shares take in part of that weight.", "The d shell of Y is wide enough to take in part of the neighbours' states, so its weight in the filled states and at the Fermi level can be too high."], "caution": "The crystal's structure or ground state is in some doubt; see the notes after the results.", "values": {"filled_shells": {"Y 4d": {"electrons_per_atom": 2.1, "centre_eV": -2.0, "lower_mark_eV": -5.7, "upper_mark_eV": -0.3}, "Ag 4d": {"electrons_per_atom": 9.7, "centre_eV": -5.34, "lower_mark_eV": -5.9, "upper_mark_eV": -4.5}, "Al 3p": {"electrons_per_atom": 2.6, "centre_eV": -2.28, "lower_mark_eV": -5.7, "upper_mark_eV": -0.4}}, "states_at_the_fermi_level_per_eV_per_atom": 0.5, "mean_states_per_eV_per_atom_in_ranges_from_the_fermi_level": {"−1.5 to 0 eV": 0.6, "−0.3 to 0 eV": 0.54, "0 to 0.3 eV": 0.49, "0 to 1.5 eV": 0.53}, "shares_at_the_fermi_level_percent": {"Y 4d": 54, "Al 3p": 29, "Ag 4d": 4, "the rest": 13}, "states_at_the_fermi_level_per_eV_per_atom_of_its_element": {"Y 4d": 0.81, "Ag 4d": 0.056, "Al 3p": 0.43}}, "structure": {"cell": {"a": 10.516, "b": 4.533, "c": 7.219, "beta": 131.37}, "sites": [["Y", "4i", 0.0404, 0, 0.2963], ["Ag", "4i", 0.3277, 0, 0.2764], ["Al", "4i", 0.3389, 0, 0.8909]], "relaxed_in": "r²SCAN", "starting_structure": "a calculated one from the Alexandria database"}, "ground_state": {"method": "r²SCAN", "program": "our DFT code", "energy_above_hull_meV_per_atom": 26, "magnetic_order": "none"}, "notes_on_the_results": {"notes": ["Within 1.5 eV of the Fermi level the density of states, per eV and atom and averaged over about 0.1 eV, is highest (0.87) at +0.65 eV. It stays above half of that from −1.53 to +1.08 eV, which reaches beyond those 1.5 eV. Within 1.5 eV of the Fermi level it is lowest (0.39) at +1.45 eV.", "The remaining notes are on the crystal's structure and ground state.", "The crystal lies 26 meV per atom above another structure of this formula, one built by analogy with a form of CeAgGa, in space group Imm2."]}, "run_times": {"this_property": ["Our DFT code, r²SCAN single point with density of states (6 atoms, 9×9×9 k-mesh, 17×17×17 k-mesh for the density of states): 51 s on 16 vCPUs (Intel Xeon)."]}}